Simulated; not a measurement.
{"formula": "Cu2SiO3", "space_group": "Imm2", "property": "Seebeck coefficient against doping and temperature", "of": {"carriers": "electrons"}, "method": {"name": "Boltzmann equation at a constant relaxation time, on r²SCAN's bands with spin–orbit coupling", "program": "The DFT code and BoltzTraP2 26.3.1", "known_error": "In our tests on 18 doped crystals with gaps under 1 eV in r²SCAN, it missed 76 measured coefficients by 24 μV/K in the median, and nine in ten by under 100."}, "notes": ["BoltzTraP2 interpolated the bands from 164 k-points that symmetry leaves distinct, and misses further points near the edges by about 1 meV.", "Each mass is that of one parabolic band with as many electrons and the same conductivity or Seebeck coefficient. Those are of the electrons alone, and count the undoped crystal's own among them.", "The values without an axis are for grains of all orientations side by side.", "While one sign of carrier conducts, the coefficient depends on how the relaxation time changes with energy, and not on its length. The second set of values has scattering in proportion to the density of states, which in doped crystals missed measurements by more, nearly always falling short, and sometimes had the wrong sign.", "The highest power factor is sought among the dopings of 10¹⁷ to 10²¹ per cm³ that give the coefficient the carriers' own sign, and leave the Fermi level within 0.5 eV of the gap.", "Doping only moves the Fermi level in the static crystal's bands, which is crude at 10²¹ per cm³. Phonon drag and polarons are left out, and whether the crystal can be so doped or so heated isn't calculated.", "The remaining notes are on the crystal's structure and ground state.", "r²SCAN binds monovalent Cu in oxides too weakly against divalent Cu and the metal, by about 0.1 eV for each Cu atom in our test against measurement. So it makes Cu₂O unstable against CuO and Cu, though the real one is stable.", "r²SCAN puts Cu's and Ag's filled d levels too high, so such a compound's gap is typically 0.8 to 1.5 eV too narrow, and can close."], "caution": "Some of these results are doubtful; see the notes after them.", "values": {"net_doping_per_cm3": [1e+18, 1e+19, 1e+20, 1e+21], "seebeck_coefficient_microvolt_per_K": {"300 K": [-431, -238, -84, null], "600 K": [-522, -326, -147, -42], "900 K": [-483, -378, -193, -62]}, "seebeck_coefficient_with_scattering_by_density_of_states_microvolt_per_K": {"300 K": [-379, -192, -53, null], "600 K": [-470, -275, -104, -17], "900 K": [-467, -325, -143, -27]}, "seebeck_coefficient_by_axis_microvolt_per_K": {"a": {"300 K": [-429, -237, -82, null], "600 K": [-520, -324, -145, -41], "900 K": [-482, -375, -190, -61]}, "b": {"300 K": [-431, -239, -84, null], "600 K": [-523, -327, -148, -43], "900 K": [-500, -379, -194, -63]}, "c": {"300 K": [-431, -239, -85, null], "600 K": [-524, -328, -149, -43], "900 K": [-457, -379, -195, -64]}}, "conductivity_over_relaxation_time_1e18_per_ohm_m_s": {"300 K": [0.046, 0.45, 4.3, null], "600 K": [0.043, 0.43, 4.2, 33], "900 K": [0.08, 0.42, 4.0, 33]}, "conductivity_over_relaxation_time_by_axis_1e18_per_ohm_m_s": {"a": {"300 K": [0.048, 0.48, 4.5, null], "600 K": [0.045, 0.45, 4.3, 33], "900 K": [0.083, 0.43, 4.1, 32]}, "b": {"300 K": [0.056, 0.56, 5.3, null], "600 K": [0.054, 0.53, 5.2, 42], "900 K": [0.099, 0.52, 5.0, 41]}, "c": {"300 K": [0.032, 0.32, 3.1, null], "600 K": [0.031, 0.31, 3.0, 25], "900 K": [0.06, 0.3, 2.9, 25]}}, "undoped_seebeck_coefficient_microvolt_per_K": {"600 K": -676, "900 K": -474}, "undoped_seebeck_coefficient_with_scattering_by_density_of_states_microvolt_per_K": {"600 K": -765, "900 K": -499}, "undoped_seebeck_coefficient_by_axis_microvolt_per_K": {"a": {"600 K": -681, "900 K": -475}, "b": {"600 K": -729, "900 K": -507}, "c": {"600 K": -583, "900 K": -420}}, "undoped_conductivity_over_relaxation_time_1e18_per_ohm_m_s": {"600 K": 0.0015, "900 K": 0.057}, "undoped_conductivity_over_relaxation_time_by_axis_1e18_per_ohm_m_s": {"a": {"600 K": 0.0015, "900 K": 0.059}, "b": {"600 K": 0.0018, "900 K": 0.069}, "c": {"600 K": 0.0011, "900 K": 0.043}}, "undoped_carriers_of_each_sign_per_cm3": {"600 K": 3.2e+16, "900 K": 1.3e+18}, "fermi_level_above_the_conduction_band_bottom_eV": {"300 K": [-0.06, 0.0, 0.12, null], "600 K": [-0.18, -0.06, 0.1, 0.49], "900 K": [-0.28, -0.14, 0.07, 0.48]}, "conductivity_mass_in_electron_masses": {"300 K": [0.62, 0.62, 0.66, null], "600 K": [0.65, 0.65, 0.68, 0.85], "900 K": [0.68, 0.68, 0.7, 0.86]}, "seebeck_mass_in_electron_masses": {"300 K": [0.61, 0.62, 0.63, null], "600 K": [0.63, 0.63, 0.64, 0.71], "900 K": [0.64, 0.64, 0.65, 0.71]}, "highest_power_factor_over_relaxation_time_1e10_W_per_m_K2_s": {"300 K": 3.3, "600 K": 9.0, "900 K": 16}, "doping_at_that_power_factor_per_cm3": {"300 K": 4e+19, "600 K": 1e+20, "900 K": 2e+20}, "seebeck_coefficient_at_that_power_factor_microvolt_per_K": {"300 K": -131, "600 K": -132, "900 K": -135}, "gap_of_these_bands_eV": 0.93}, "structure": {"cell": {"a": 2.834, "b": 10.689, "c": 4.382}, "sites": [["Cu", "4d", 0, 0.278, 0], ["Si", "2a", 0, 0, 0.0418], ["O", "2b", 0, 0.5, 0.341], ["O", "4d", 0, 0.1264, 0.2458]], "relaxed_in": "r²SCAN", "starting_structure": "a guess, made by putting other elements into a known structure and scaling its cell"}, "ground_state": {"method": "r²SCAN", "program": "dft", "energy_above_hull_meV_per_atom": 231, "magnetic_order": "none"}, "notes_on_the_results": {"notes": ["The undoped crystal's own electrons and holes change the coefficient by 10 μV/K or more up to 10¹⁸ per cm³ at 900 K, and the second set's often at heavier doping and lower temperature too. Those values hang on the gap, and on giving electrons and holes the same relaxation time. r²SCAN usually makes a gap too narrow. HSE06 gives these bands a gap of 2.34 eV.", "The bands have a gap of 0.93 eV, against a gap of 0.94 eV without spin–orbit coupling.", "Within 0.3 eV of their bottom, the conduction bands have minima at Γ (one valley).", "The undoped values hang on the gap, and the coefficient above all on the assumption that electrons and holes have the same relaxation time. At 600 K they hold only for a perfect crystal, since a real one's defects can outnumber so few carriers. At 600 K the coefficient can be tens of μV/K off, since the sums count no state over 18 kT from the Fermi level. At 300 K the gap is too wide for the sums to give them.", "A null Seebeck coefficient at one doping is where the Fermi level would lie over 0.5 eV beyond the gap, which wasn't calculated.", "The remaining notes are on the crystal's structure and ground state.", "The crystal's relaxation moved far from the starting structure."]}, "run_times": {"this_property": ["r²SCAN+SOC single point with band energies, 2 runs (6 atoms, 320 k-points): 10 s (bands at 72 k-points) and 11 s (bands at 105 k-points) on 16 vCPUs (AMD EPYC).", "r²SCAN+SOC single point with band energies (6 atoms, 320 k-points, bands at 27 k-points): 20 s on 4 vCPUs (AMD EPYC).", "BoltzTraP2, band interpolation and Boltzmann transport (6 atoms, 14 bands, 164 irreducible k-points): 14 s on 4 vCPUs (AMD EPYC).", "BoltzTraP2, band interpolation and search for valleys (6 atoms, 14 bands, 164 irreducible k-points): 6 s on 4 vCPUs (AMD EPYC).", "Together these used 8.3 vCPU-minutes."]}}